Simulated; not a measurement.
{"formula": "PuPd", "space_group": "Pnma", "property": "magnetic ground state among collinear orders", "method": {"name": "r²SCAN", "program": "dft", "known_error": "On compounds of Ce, Yb and the actinides in our tests, it told rightly whether a magnet has a net moment or is an antiferromagnet in 29 of 41, and gave moments to 30 of 43 that have no magnetic order."}, "notes": ["The moments are spins alone, and a site's is that within a sphere whose radius is about 0.4 of its atom's shortest bond.", "The values with spin–orbit coupling rest on a further run, with no atom moved and the spins started along c. All the others leave it out.", "The polarisation is averaged over about 0.1 eV.", "A real form can lie above another if it is made at high pressure or temperature. DFT can also misrank two forms, as r²SCAN puts rutile above anatase, and hcp Co above bcc.", "A partly filled 5f shell has several states in r²SCAN, and a calculation can end in one that is up to 0.1 eV per atom above the lowest, with another gap and another ranking of the magnetic orders. In our tests, r²SCAN's volumes for metals with moments on plutonium ran from 6% too small to 10% too large.", "The moments on plutonium are the spins alone, without the orbital moment, which opposes the spin and is usually as large or larger. The real moments on plutonium, and their order, may be quite different, and in many such metals they vanish. With five 5f electrons plutonium's real moment is about 1 μB at most, and with six it is zero, so a larger spin here doesn't mean a larger real moment.", "DFT can miss strong correlation in the 5f bands of plutonium, so the real states at the Fermi level may be quite different.", "r²SCAN can give a metal moments that are too large, or that the real one lacks, and can choose the wrong order."], "caution": "Some of these results are doubtful; see the notes after them.", "structure": {"cell": {"a": 7.253, "b": 4.487, "c": 5.749}, "sites": [["Pu", "4c", 0.1797, 0.25, 0.1447], ["Pd", "4c", 0.044, 0.25, 0.6486]], "relaxed_in": "r²SCAN", "starting_structure": "a measured one from the Crystallography Open Database"}, "values": {"magnetic_order": "ferromagnetic", "kind_of_order_is_decided_in_this_method": false, "net_moment_μB_per_formula_unit": 5.56, "magnetisation_T": 1.39, "site_moments_μB": {"Pu": 5.02, "Pd": -0.04}, "spin_polarisation_at_fermi_level_percent": 53, "with_spin_orbit": {"sizes_of_spin_moments_μB": {"Pu": 4.8}, "net_spin_moment_μB_per_formula_unit": 5.38}, "without_it_on_the_same_k_points": {"sizes_of_spin_moments_μB": {"Pu": 5.02}, "net_spin_moment_μB_per_formula_unit": 5.57}, "list_of_orders": [{"order": "spins opposed in half of the Pu–Pu pairs at 3.79 Å, 3/4 at 3.82 Å and none at 4.49 Å", "energy_meV_per_magnetic_atom": -4.7}, {"order": "parallel spins", "energy_meV_per_magnetic_atom": 0}, {"order": "spins opposed in half of the Pu–Pu pairs at 3.79 Å, 3/4 at 3.82 Å and all at 4.49 Å", "energy_meV_per_magnetic_atom": 2.8}, {"order": "spins opposed in half of the Pu–Pu pairs at 3.79 Å, half at 3.82 Å and all at 4.49 Å", "energy_meV_per_magnetic_atom": 4.9}, {"order": "spins opposed in all of the Pu–Pu pairs at 3.79 Å, half at 3.82 Å and none at 4.49 Å", "energy_meV_per_magnetic_atom": 13.1}]}, "ground_state": {"method": "r²SCAN", "program": "dft", "energy_above_hull_meV_per_atom": 12}, "notes_on_the_results": {"notes": ["By their coarse meshes of k-points, the list's energies can be several meV off.", "The crystal lies 12 meV per atom above another structure of this formula, one built by analogy with a form of SmPd, in space group Cmcm.", "The magnetic order is undecided, since the lowest states are too close to rank with confidence. One of them has opposed spins and no net moment, and the values are for another.", "This is the lowest state found from 14 collinear starts. The list's distances and energies, per Pu, are from rougher runs with fewer k-points, on the structure relaxed from parallel spins. With the two compared states relaxed and with the full k-points, the best other state lies 1.1 meV per Pu higher. The list leaves out further states, from +6.5 up."]}}